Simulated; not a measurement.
{"formula": "RhSeF", "space_group": "C2/m", "property": "one free layer's structure and bands, and the energy to peel it off the crystal", "method": {"name": "r²SCAN+rVV10, with HSE06 for the gap that is marked so", "program": "dft", "known_error": "In our tests its exfoliation energies lay within the wide scatter of measurements for three crystals and 35% under the one measurement for a fourth, the gaps of 11 monolayers were on average a fifth narrower than tunnelling spectra give on a substrate (which itself narrows them), and the ionisation energies of three dichalcogenides were within 0.15 eV of the usual values on a substrate, so that with the narrow gaps their affinities came out 0.4 to 0.6 eV too large, while wide-gap BN's ionisation energy was 1.5 eV too small. Those tests were all without HSE06."}, "notes": ["X lies along the layer's a, and Y along its b.", "The layer's values leave out spin–orbit coupling.", "The shortest contact between the crystal's layers is Se–F.", "The layer was relaxed with about 14 Å of vacuum between its images, keeping its symmetry, and wasn't tested for distortions or unstable vibrations. Its cell is converged to about 0.3% by its stress, with any steps made between relaxations in fixed cells.", "The space group and the ground state are the bulk crystal's, as are the sizes of the errors in the later notes, though their warnings about the method hold for the layer too."], "caution": "Some of these results are doubtful; see the notes after them.", "structure": {"free_layer": {"layer_group_in_its_standard_setting": "p2_1/m11", "cell": {"a": 3.38, "b": 6.017, "gamma": 90.0}, "columns": ["element", "x", "y", "height_Å"], "atoms": [["Rh", 0.75, 0.2587, -0.007], ["Rh", 0.25, 0.7413, 0.007], ["Se", 0.25, 0.0786, -1.247], ["Se", 0.75, 0.9214, 1.247], ["F", 0.75, 0.5712, -1.059], ["F", 0.25, 0.4288, 1.059]], "relaxed_in": "r²SCAN+rVV10"}, "bulk_crystal": {"cell": {"a": 11.767, "b": 3.403, "c": 6.071, "beta": 124.5}, "sites": [["Rh", "4i", 0.2513, 0, 0.2438], ["Se", "4i", 0.1229, 0, 0.4379], ["F", "4i", 0.3564, 0, 0.0433]], "relaxed_in": "r²SCAN+rVV10", "starting_structure": "a calculated one, made by putting other elements into a structure from the Materials Project or the Crystallography Open Database and relaxing it with the learned potential PET-OMat"}}, "values": {"exfoliation_energy_meV_per_Å2": 22.9, "exfoliation_energy_meV_per_atom": 79, "layer_band_gap_eV": 1.3, "layer_gap_is_direct": null, "layer_least_direct_gap_eV": 1.33, "layer_least_direct_gap_at": "Y", "layer_band_gap_hse06_eV": 2.42, "layer_ionisation_energy_eV": 6.02, "layer_electron_affinity_eV": 4.72, "layer_magnetic_order": "none", "layer_thickness_between_outermost_nuclei_Å": 2.49, "layer_strain_when_freed_percent": {"least": -0.9, "greatest": -0.7}, "layer_spacing_in_the_crystal_Å": 4.85, "shortest_contact_between_layers_Å": 3.16}, "ground_state": {"method": "r²SCAN+rVV10", "program": "dft", "energy_above_hull_meV_per_atom": 27, "magnetic_order": "none"}, "notes_on_the_results": {"notes": ["The layer's gap comes out indirect, with its valence top at a point 0.5 of the way from Γ to Y and its conduction bottom at Y, but by under 0.1 eV, too little for the method to settle.", "In HSE06, by the DFT code, at the same positions and without spin–orbit coupling, the layer's gap is 2.42 eV, direct or nearly so. The crystal's gap in HSE06 is 1.97 eV.", "The remaining notes are on the crystal's structure and ground state.", "The crystal lies 27 meV per atom above another structure of this formula, one from OQMD in space group P3m1.", "In our tests on compounds of Rh, Ir, Pd, Pt or Au with oxygen or a halogen, so narrow a gap in r²SCAN+rVV10 was typically 45 to 65% narrower than HSE06's, which may itself be too wide."]}, "run_times": {"this_property": ["r²SCAN+rVV10 single point, 10 runs (6 atoms): from 8 s (28 k-points, cell with vacuum) to 23 s (360 k-points) on 4 vCPUs (AMD EPYC), summing to 2.9 min.", "r²SCAN+rVV10 relaxation in a fixed cell, 4 runs (6 atoms, 45 k-points, cell with vacuum, 5 steps): 7 to 9 s each on 16 vCPUs (AMD EPYC), summing to 32 s.", "r²SCAN+rVV10 single point with band energies, 3 runs (6 atoms, 28 k-points, cell with vacuum): from 11 s (bands at 15 k-points) to 18 s (bands at 32 k-points) on 4 vCPUs (AMD EPYC), summing to 43 s.", "HSE06 single point with band energies (6 atoms, 70 k-points, bands at 4 k-points): 21 s on 32 vCPUs (AMD EPYC).", "HSE06 single point with band energies (6 atoms, 225 k-points, bands at 6 k-points): 22 s on 16 vCPUs (AMD EPYC).", "Together these used 40 vCPU-minutes."]}}